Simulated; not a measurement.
{"formula": "Ba5(PO4)3F", "space_group": "P6_3/m", "property": "band gap", "method": {"name": "HSE06, without phonons or spin–orbit coupling, but for the values that name the coupling", "program": "dft"}, "structure": {"cell": {"a": 10.186, "c": 7.757}, "sites": [["Ba", "4f", "1/3", "2/3", 0.0001], ["Ba", "6h", 0.2597, 0.0193, 0.25], ["P", "6h", 0.0339, 0.6317, 0.25], ["O", "6h", 0.1194, 0.5417, 0.25], ["O", "6h", 0.4797, 0.3406, 0.25], ["O", "12i", 0.0812, 0.734, 0.0881], ["F", "2a", 0, 0, 0.25]], "relaxed_in": "r²SCAN", "starting_structure": "a calculated one from the Alexandria database"}, "values": {"band_gap_eV": 6.92, "gap_type": "indirect", "valence_top_at": "M", "conduction_bottom_at": "Γ", "least_direct_gap_eV": 6.95, "least_direct_gap_at": "Γ", "band_gap_with_spin_orbit_eV": 6.92}, "ground_state": {"method": "r²SCAN", "program": "dft", "energy_above_hull_meV_per_atom": 0, "band_gap_eV": 5.87, "magnetic_order": "none"}, "notes_on_the_results": {"notes": ["Spin–orbit coupling doesn't change the gap in r²SCAN on this structure, and so is taken not to change HSE06's."], "on_the_method": {"known_error": "In our tests on 19 crystals other than halides to which it gave over 6 eV, HSE06 missed the measured gap, mostly an edge of absorption, by 0.65 eV on average, and was usually too narrow."}}, "run_times": {"this_property": ["HSE06 single point with band energies (42 atoms, 12 k-points, bands at 4 k-points): 53 s on 16 vCPUs (AMD EPYC).", "r²SCAN+SOC single point with band energies (42 atoms, 3×3×3 k-mesh, with a search for the band edges over many further k-points): 39 s on 16 vCPUs (AMD EPYC).", "Together these used 25 vCPU-minutes.", "Of these, the runs added for a study of the band edges with spin–orbit coupling (methods run: r²SCAN+SOC) used 10 vCPU-minutes.", "A calculation may also rest on runs that weren't added for it."]}}